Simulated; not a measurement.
{"formula": "Rb2S2O3·H2O", "space_group": "C2/m", "property": "large polarons", "method": {"name": "r²SCAN, by Fröhlich's model and Feynman's solution of it, from the band masses, the Born charges and the vibrations at Γ", "program": "dft", "known_error": "In our tests on six simple semiconductors and halides, the electrons' coupling lay within 20% of the value that follows from measurements in five (listed by Devreese, arXiv:cond-mat/0004497) and was half of it in CuCl (whose measured phonon we took from memory), and holes, edges of d or f bands and compounds of Pb, Bi or Po weren't tested."}, "notes": ["Masses are in electron masses, at the polar phonons' energy from each band edge, and α is the Fröhlich coupling. The model leaves out short-range forces, which can trap a carrier whatever its α.", "Here k is in the reciprocal vectors of the cell that is given.", "The remaining notes are on the crystal's structure and ground state.", "The gap in r²SCAN is typically 20 to 30% too narrow, by our tests."], "caution": "Some of these results are doubtful; see the notes after them.", "structure": {"cell": {"a": 10.313, "b": 5.938, "c": 11.871, "beta": 114.82}, "sites": [["Rb", "4i", 0.1316, 0, 0.4281], ["Rb", "4i", 0.3277, 0, 0.8301], ["H", "4i", -0.0526, 0, 0.0878], ["H", "4i", 0.1136, 0, 0.1342], ["S", "4i", 0.3193, 0, 0.1246], ["S", "4i", 0.4113, 0, 0.3149], ["O", "4i", 0.0358, 0, 0.1617], ["O", "4i", 0.4324, 0, 0.6432], ["O", "8j", 0.1369, 0.2953, 0.6432]], "relaxed_in": "r²SCAN", "starting_structure": "a calculated one from the Materials Project"}, "values": {"electron_frohlich_coupling": null, "electron_polaron_binding_meV": null, "electron_polaron_mass_m_e": null, "hole_frohlich_coupling": null, "hole_polaron_binding_meV": null, "hole_polaron_mass_m_e": null, "mean_longitudinal_polar_phonon_meV": null}, "ground_state": {"method": "r²SCAN", "program": "dft", "energy_above_hull_meV_per_atom": 44, "magnetic_order": "none"}, "notes_on_the_results": {"notes": ["A vibration at Γ is imaginary, at 122i cm⁻¹, so the crystal would distort. That vibration's kinetic energy is 86% H and 11% S.", "ε∞ is 2.60. What follows is for the undistorted crystal, and leaves out any vibration that stays imaginary with the long wave's own field. By the others, 1/ε∞ − 1/ε₀, as a mean over directions, is 0.259. The longitudinal polar modes that screen most lie between 13 and 87 meV. One mean stands for them only roughly. Of all this, only ε∞ counts as a value.", "Electrons, at Γ: the conductivity mass is 0.71, and α uses ⟨√m⟩² = 0.73. Summed over the polar modes, α is 5.09, and with a mean phonon of 30 meV the length √(ħ/2mω) is 13.2 Å. The polaron is bound by 165 meV, and its mass is 3.0. None of these numbers for the electrons counts as a value, since the crystal would distort.", "Holes, at the zone-boundary point k = (1, 0, 0): the conductivity mass is 4.1, and α uses ⟨√m⟩² = 5.2. Summed over the polar modes, α is 13.22, and with a mean phonon of 30 meV the length √(ħ/2mω) is 4.9 Å. The polaron is bound by 642 meV, and its mass is 3600. With the band's anisotropy, the coupling is taken to add to the polaron's mass as α = 15.36 would in a round band. By direction and band, the masses run from about 2.4 to 15 or more, so one mass stands for them only roughly. The polaron's binding and mass are unsure, since so strongly coupled a carrier may well trap itself and hop, which a large polaron's model doesn't describe. None of these numbers for the holes counts as a value, since the crystal would distort.", "The remaining notes are on the crystal's structure and ground state.", "The crystal's relaxation moved far from the starting structure."]}, "run_times": {"this_property": ["r²SCAN DFPT Γ-point phonons, permittivity and Born charges with their ground state (20 atoms, 32 k-points, further k-points of its own for the field's response): 24 s on 16 vCPUs (AMD EPYC).", "r²SCAN single point with band energies, 2 runs (20 atoms, 32 k-points, bands at 105 k-points): 14 to 21 s each on 16 vCPUs (Intel Xeon).", "Together these used 16 vCPU-minutes."]}}